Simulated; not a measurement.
{"formula": "Ru2O5", "space_group": "C2/c", "property": "Bader charges", "method": {"name": "r²SCAN, with Bader's analysis of the density", "program": "our DFT code", "known_error": "In our tests on over 100 crystals, our DFT code's and VASP's mean charges of an element differed by 0.01 e in the median, and by about 0.3 e at most, in perchlorates, where our DFT code's match a calculation with all the electrons."}, "notes": ["Sites are numbered by element in the order of the structure's list, and are given only where an element's atoms differ by 0.05 e or more.", "A Bader charge is not an oxidation state: in a salt it's usually smaller, and in an alloy it also counts how the atoms share the space.", "Our own script averages the atoms' charges, and gives any maximum of the density on a bond between two like atoms of a non-metal or metalloid to those atoms.", "Electrons between the atoms, as in an electride, count as an atom's unless the density has a maximum there.", "The remaining notes are on the crystal's structure and ground state.", "Without a U, r²SCAN can turn an insulating oxide or halide with moments into a metal.", "r²SCAN can give a metal moments that are too large, or that the real one lacks, and can choose the wrong order."], "caution": "The crystal's structure or ground state is in some doubt; see the notes after the results.", "values": {"mean_charges_e": {"Ru": 2.13, "O": -0.85}, "charges_of_unlike_sites_e": {"O1": -0.78, "O2": -0.78, "O3": -0.97}, "mean_basin_volumes_Å3": {"Ru": 9.8, "O": 10.9}}, "structure": {"cell": {"a": 12.233, "b": 4.71, "c": 5.26, "beta": 102.38}, "sites": [["Ru", "8f", 0.1407, 0.2443, 0.2817], ["O", "4e", 0, 0.413, 0.25], ["O", "8f", 0.1019, 0.0674, 0.9633], ["O", "8f", 0.201, 0.4179, 0.6335]], "relaxed_in": "r²SCAN", "starting_structure": "a calculated one from the Alexandria database"}, "ground_state": {"method": "r²SCAN", "program": "our DFT code", "energy_above_hull_meV_per_atom": 0, "magnetic_order": "antiferromagnetic"}, "notes_on_the_results": {"notes": ["The remaining notes are on the crystal's structure and ground state.", "The ground state leaves out spin–orbit coupling, which is strong on Ru, and can change or remove the moments, and with them the order and any gap."]}, "run_times": {"this_property": ["Our DFT code, r²SCAN single point with Bader charges (14 atoms, 672 k-points, spin-polarised): 82 s on 16 vCPUs (AMD EPYC)."]}}